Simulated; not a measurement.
{"formula": "MnIn2F6", "space_group": "P-1", "property": "band gap", "method": {"name": "HSE06, without phonons or spin–orbit coupling", "program": "dft", "known_error": "We have no test on such magnets, and in our tests on 44 magnetic insulators of 3d metals HSE06 missed the measured gap by 0.7 eV on average."}, "notes": ["Whether the gap is direct is judged in the zone of the magnetic cell, which is twice as large as the crystal's primitive cell and folds its bands.", "Excitations within a partly filled d shell can absorb light far below this gap.", "HSE06 with spin–orbit coupling isn't set up here for magnets.", "Spin–orbit coupling, which is left out, may change this gap.", "The remaining notes are on the crystal's structure and ground state.", "r²SCAN+U can choose the wrong magnetic order, or give one to a crystal that really has none."], "structure": {"cell": {"a": 4.847, "b": 4.965, "c": 5.698, "alpha": 111.42, "beta": 101.65, "gamma": 89.95}, "sites": [["Mn", "1a", 0, 0, 0], ["In", "2i", 0.4217, 0.3777, 0.6549], ["F", "2i", 0.0629, 0.5995, 0.7636], ["F", "2i", 0.241, 0.9535, 0.3482], ["F", "2i", 0.3626, 0.24, 0.952]], "relaxed_in": "r²SCAN+U (U = 1.7 eV on Mn)", "starting_structure": "a calculated one from the Alexandria database"}, "values": {"band_gap_eV": 3.55, "gap_type": "indirect", "least_direct_gap_eV": 3.83, "band_gap_with_spin_orbit_eV": null, "sizes_of_the_largest_moments_within_atomic_spheres_μB": {"Mn": 4.17}}, "ground_state": {"method": "r²SCAN+U", "program": "dft", "energy_above_hull_meV_per_atom": 4, "band_gap_eV": 2.73, "magnetic_order": "antiferromagnetic"}, "run_times": {"this_property": ["HSE06 single point with band energies (18 atoms, 32 k-points, bands at 5 k-points, spin-polarised): 46 s on 16 vCPUs (AMD EPYC)."]}}